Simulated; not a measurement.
{"formula": "CsRb3Cd2Ge2", "space_group": "Pm", "property": "band gap", "method": {"name": "HSE06, without phonons or spin–orbit coupling, but for the values that name the coupling", "program": "dft", "known_error": "In our tests on 27 semiconductors to which it gave under 1 eV, HSE06 missed the measured gap by 0.2 eV on average."}, "notes": ["Coordinates of k are in the reciprocal axes of the conventional cell."], "values": {"band_gap_eV": 0.56, "gap_type": "indirect", "valence_top_at": "zone-boundary point k = (0.5, 0, −0.5)", "conduction_bottom_at": "Γ", "least_direct_gap_eV": 0.61, "least_direct_gap_at": "Γ", "band_gap_with_spin_orbit_eV": 0.56}, "structure": {"cell": {"a": 6.918, "b": 6.567, "c": 7.076, "beta": 106.6}, "sites": [["Cs", "1a", 0, 0, 0], ["Rb", "1a", 0.3407, 0, 0.6669], ["Rb", "1b", 0.0689, 0.5, 0.3781], ["Rb", "1b", 0.7264, 0.5, 0.7112], ["Cd", "2c", 0.5376, 0.25, 0.1903], ["Ge", "1a", 0.7667, 0, 0.4426], ["Ge", "1b", 0.2989, 0.5, 0.9456]], "relaxed_in": "r²SCAN", "starting_structure": "a calculated one from the Open Quantum Materials Database"}, "ground_state": {"method": "r²SCAN", "program": "dft", "energy_above_hull_meV_per_atom": 3, "band_gap_eV": 0.42, "magnetic_order": "none"}, "notes_on_the_results": {"notes": ["Spin–orbit coupling doesn't change the gap in r²SCAN on this structure, and so is taken not to change HSE06's."]}, "run_times": {"this_property": ["HSE06 single point with band energies (8 atoms, 48 k-points, bands at 4 k-points): 26 s on 16 vCPUs (AMD EPYC).", "r²SCAN+SOC single point with band energies (8 atoms, 48 k-points, with a search for the band edges over many further k-points): 75 s on 16 vCPUs (Intel Xeon).", "Together these used 27 vCPU-minutes.", "Of these, the runs added for a study of the band edges with spin–orbit coupling (methods run: r²SCAN+SOC) used 20 vCPU-minutes.", "A calculation may also rest on runs that weren't added for it."]}}